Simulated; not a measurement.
{"formula": "Ca4Nb2O9", "space_group": "P2_1/c", "property": "point defect", "of": {"defect": "interstitial Ca"}, "method": {"name": "HSE06 supercell at one k-point, with the atoms held where r²SCAN left them after a search in PBEsol, and corrected for its size", "program": "VASP 6.6.1, with our DFT code for the band gap and the permittivities, and pydefect 0.10.1 for the correction", "known_error": "This sort of defect wasn't checked systematically, but donors' levels deeper than 0.1 eV were 0.3 eV from measured ones on average, and anion vacancies' 0.5 eV."}, "notes": ["Charges from +2 to −2 were calculated, in a supercell of 120 atoms whose images lie 11.0 Å apart. There, at one mean-value k-point, away from Γ, VASP relaxed twelve defect structures with PBEsol, and then, with r²SCAN, the best at each charge that the defect held. A relaxation stops, often at its first step in the second functional, once it is predicted to gain under 4 meV more in the first or 8 meV in the second, and that gain is counted. One that runs out of steps may have up to 50 meV left. The size correction (after Kumagai and Oba) uses a static permittivity of 21 to 51 by axis.", "Only its likeliest places were calculated, so a lower one may have been missed. Only the nearest neighbours are listed, so longer bonds may be left out.", "In such a compound of Nb, HSE06's gap may be too wide as well as too narrow, and the levels' depths err with it.", "The remaining notes are on the crystal's structure and ground state.", "In a wide-gap oxide of Ti, V, Nb, Ta, Mo or W, the gap in r²SCAN is typically 0 to 15% below the measured edge of absorption, by our tests."], "caution": "Some of these results are doubtful; see the notes after them.", "structure": {"cell": {"a": 9.82, "b": 5.522, "c": 17.049, "beta": 123.98}, "sites": [["Ca", "2a", 0, 0, 0], ["Ca", "2d", 0.5, 0, 0.5], ["Ca", "4e", 0.0449, 0.0204, 0.3917], ["Ca", "4e", 0.2865, 0.5022, 0.7705], ["Ca", "4e", 0.3776, 0.0165, 0.0738], ["Nb", "4e", 0.1768, 0.5103, 0.3371], ["Nb", "4e", 0.3301, 0.5082, 0.1621], ["O", "4e", 0.0474, 0.7005, 0.7502], ["O", "4e", 0.1244, 0.616, 0.4246], ["O", "4e", 0.1714, 0.1699, 0.5515], ["O", "4e", 0.1995, 0.7019, 0.6291], ["O", "4e", 0.2232, 0.0926, 0.7342], ["O", "4e", 0.2636, 0.2096, 0.4026], ["O", "4e", 0.3798, 0.6778, 0.3989], ["O", "4e", 0.4435, 0.6183, 0.1066], ["O", "4e", 0.479, 0.2133, 0.2175]], "relaxed_in": "r²SCAN", "starting_structure": "a calculated one from the Materials Project"}, "values": {"host_band_gap_eV": 4.95, "stable_charges": [2, 1, 0], "further_charges_may_be_stable": true, "transition_levels": [{"charges": "+2/+1", "above_valence_band_eV": 4.26, "below_conduction_band_eV": 0.69}, {"charges": "+1/0", "above_valence_band_eV": null, "below_conduction_band_eV": null}]}, "ground_state": {"method": "r²SCAN", "program": "our DFT code", "energy_above_hull_meV_per_atom": 0, "magnetic_order": "none"}, "notes_on_the_results": {"notes": ["VASP then ran HSE06 on three of the defect's structures and on the perfect cell, with the atoms held. Those are the states that were stable in r²SCAN or might become so, and the hybrid hasn't tested any other charge. The valence-band top is the perfect cell's highest level, moved by r²SCAN's step from its k-point to the true top, and the gap of 4.9 eV is HSE06's by our DFT code.", "As the Fermi level rises through the gap, the defect's charge goes from +2 to +1, then 0. (+2/+1) lies 4.26 eV above the valence-band top and 0.69 eV below the conduction-band bottom. (+1/0) isn't settled: at a charge of 0, a further electron may well be held like the one before it, but this method can't show by how much. It isn't known whether the defect can turn negative.", "Counting from the valence-band top, the study from r²SCAN's energies, in the same gap, has (+2/+1) at 4.14 eV; (+1/0) not settled. That study's energy at a charge of +1 isn't plain r²SCAN's, whose self-interaction tends to spread a carrier. The trapped electron's energy is taken from its orbital, as calculated in the same structure without that carrier.", "At a charge of +2, it has 5 O at 2.14 to 2.39 Å and 1 Ca at 2.54 Å, and one Ca atom has moved 1.0 Å away from it. At a charge of +1, with one unpaired electron and 82% of the atoms' spin on one Nb, it has 5 O at 2.12 to 2.46 Å and 1 Ca at 2.55 Å, and one Ca atom has moved 1.0 Å away from it.", "With self-interaction taken out, the study in r²SCAN traps an electron 0.81 eV from the conduction-band bottom, at a charge of +1. Methods can differ by half an eV or more on such a carrier, even on one structure."]}, "run_times": {"this_property": ["Our DFT code, r²SCAN single point (60 atoms, 16 k-points): 16 s on 16 vCPUs (AMD EPYC).", "Our DFT code, HSE06 single point with band energies (60 atoms, 8 k-points, bands at 4 k-points): 5.8 min on 32 vCPUs (AMD EPYC).", "Our DFT code, r²SCAN single point with band energies (60 atoms, 30 k-points, bands at 4 k-points): 19 s on 16 vCPUs (AMD EPYC).", "Our DFT code, r²SCAN DFPT Γ-point phonons, permittivity and Born charges with their ground state (60 atoms, 16 k-points, further k-points of its own for the field's response): 6.7 min on 16 vCPUs (AMD EPYC).", "pydefect, finite-size charge corrections, 22 runs: 2 to 6 s each on 4 vCPUs, summing to 73 s.", "Its runs, timed or not, include those on the perfect crystal, and the semilocal search for the defect's structures."]}}